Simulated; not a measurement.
{"formula": "C22H28Cl6O2Sn2", "space_group": "P-1", "property": "orbital make-up of the electronic states", "method": {"name": "r²SCAN+rVV10, with Löwdin's projections of the states", "program": "our DFT code", "known_error": "In our tests on 61 crystals, our DFT code and VASP agreed within 0.05 eV on a centre and 1 point on a share nine times in ten, but another choice of orbitals often changes a share by 10 to 60% of itself, and typically moves a centre by 0.1 eV, or by 0.3 for an early metal's d and 0.7 for a metal's p."}, "notes": ["Our DFT code projects the states on free atoms' orbitals, made orthogonal by Löwdin's method, and our own script averages over energy, so counts and shares are approximate.", "A shell's centre is the mean energy of the middle 80% of its filled states, over all its element's atoms, and its marks are the means around their 10% and 90% points. Its count includes its share of the bonds, so a formally empty shell has one too.", "Energies are from the valence-band top, and states are counted down to −12 eV, or −17 for Sn 5s. A shell may have gaps between its marks, so its centre is a mean and needn't be a level. Weight in a distant band can pull a mark far out, and the centre too.", "The shares of the highest filled and the lowest empty state are means over any states that are degenerate with them. Those within 0.3 eV can differ, since a flatter band nearby can outweigh that state.", "The rest of the states lies in shells that aren't named, such as most elements' outer s, or in no orbital, as between the atoms.", "These states are calculated without spin–orbit coupling, which would split Sn 5p.", "The remaining notes are on the crystal's structure and ground state.", "In a crystal of molecules, the gap in r²SCAN+rVV10 was typically 35 to 45% narrower than by G₀W₀ in our tests."], "caution": "Some of these results are doubtful; see the notes after them.", "structure": {"cell": {"a": 7.131, "b": 7.202, "c": 13.578, "alpha": 99.76, "beta": 91.9, "gamma": 105.97}, "sites": [["Sn", "2i", 0.2058, 0.0792, 0.1614], ["H", "2i", 0.0606, 0.4771, 0.7139], ["H", "2i", 0.0994, 0.2707, 0.365], ["H", "2i", 0.1717, 0.1906, 0.6507], ["H", "2i", 0.2712, 0.9752, 0.5959], ["H", "2i", 0.2657, 0.2962, 0.0211], ["H", "2i", 0.3405, 0.3885, 0.4198], ["H", "2i", 0.3223, 0.3262, 0.8207], ["H", "2i", 0.3789, 0.6903, 0.5324], ["H", "2i", 0.3476, 0.6904, 0.8638], ["H", "2i", 0.3607, 0.5735, 0.9644], ["H", "2i", 0.3862, 0.1113, -0.0027], ["H", "2i", 0.4164, 0.5405, 0.6925], ["H", "2i", 0.4305, 0.6198, 0.1364], ["H", "2i", 0.4863, 0.6648, 0.3205], ["C", "2i", 0.0096, 0.6213, 0.3551], ["C", "2i", 0.0358, 0.9151, 0.4798], ["C", "2i", 0.0528, 0.2162, 0.6086], ["C", "2i", 0.1638, 0.5829, 0.406], ["C", "2i", 0.1947, 0.8782, 0.5282], ["C", "2i", 0.223, 0.4011, 0.3697], ["C", "2i", 0.2567, 0.715, 0.492], ["C", "2i", 0.3667, 0.2297, 0.0543], ["C", "2i", 0.4408, 0.621, 0.9015], ["C", "2i", 0.4625, 0.441, 0.8309], ["C", "2i", 0.4836, 0.5257, 0.2724], ["O", "2i", 0.2868, 0.3963, 0.2691], ["Cl", "2i", 0.1124, 0.9129, 0.8007], ["Cl", "2i", 0.0938, 0.7426, 0.0747], ["Cl", "2i", 0.3959, 0.0158, 0.2901]], "relaxed_in": "r²SCAN+rVV10", "starting_structure": "a measured one from the Crystallography Open Database"}, "values": {"filled_shells": {"Sn 5s": {"electrons_per_atom": 1.1, "centre_eV": -8.14, "lower_mark_eV": -15.5, "upper_mark_eV": -4.1}, "Sn 5p": {"electrons_per_atom": 1.2, "centre_eV": -3.88, "lower_mark_eV": -6.6, "upper_mark_eV": -2.1}, "H 1s": {"electrons_per_atom": 0.7, "centre_eV": -5.39, "lower_mark_eV": -10.0, "upper_mark_eV": -2.4}, "C 2p": {"electrons_per_atom": 2.9, "centre_eV": -4.74, "lower_mark_eV": -9.0, "upper_mark_eV": -1.4}, "O 2p": {"electrons_per_atom": 4.4, "centre_eV": -4.72, "lower_mark_eV": -8.8, "upper_mark_eV": -1.5}, "Cl 3p": {"electrons_per_atom": 5.4, "centre_eV": -2.51, "lower_mark_eV": -4.6, "upper_mark_eV": -1.6}}, "shares_within_0.3_eV_of_the_valence_band_top_percent": {"C 2p": 94, "O 2p": 2, "H 1s": 2, "Cl 3p": 1, "the rest": 1}, "shares_within_0.3_eV_of_the_conduction_band_bottom_percent": {"Sn 5s": 33, "Cl 3p": 26, "C 2p": 21, "Sn 5p": 6, "H 1s": 3, "O 2p": 1, "the rest": 10}, "shares_of_the_highest_filled_state_percent": {"C 2p": 93, "O 2p": 2, "H 1s": 2, "Cl 3p": 2, "the rest": 1}, "shares_of_the_lowest_empty_state_percent": {"Sn 5s": 36, "Cl 3p": 27, "C 2p": 17, "Sn 5p": 5, "H 1s": 4, "O 2p": 1, "the rest": 11}}, "ground_state": {"method": "r²SCAN+rVV10", "program": "our DFT code", "energy_above_hull_meV_per_atom": 128, "magnetic_order": "none"}, "notes_on_the_results": {"notes": ["What a shell has below the lowest energy that is counted, as in the 2s bands of N, O and F, is left out, so its count can be short. That limit may run through a band here, so the marks and centres of H 1s may depend on it.", "The remaining notes are on the crystal's structure and ground state.", "Its volume ends 7% smaller than in the measured structure from which it began. The calculation leaves out thermal and zero-point expansion."]}, "run_times": {"this_property": ["Our DFT code, r²SCAN+rVV10 single point with density of states (60 atoms, 48 k-points, 320-point k-mesh for the density of states): 4.6 min on 16 vCPUs (Intel Xeon)."]}}